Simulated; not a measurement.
{"formula": "BeCdGe2As4", "space_group": "I-4", "property": "surface energy and band edges", "of": {"face": "(1 0 1)", "terminations": ["As, with Ge at 0.68 Å beneath it as cut", "Cd, with As at 0.71 Å beneath it as cut"]}, "method": {"name": "r²SCAN on a slab", "program": "dft"}, "notes": ["The cut breaks 5.6 Cd–As (2.59 Å), 2.8 Be–As (2.30 Å) and 2.8 Ge–As (2.47 Å) bonds per nm², for the two new faces together.", "The slab's two sides differ, so its energy and stress are their means, and any pair of numbers is in the order of the terminations.", "The slab is bare and stoichiometric. A learned potential (PET-OMat) chose its cut."], "caution": "Some of these results are doubtful; see the notes after them.", "structure": {"cell": {"a": 5.66, "c": 11.203}, "sites": [["Be", "2a", 0, 0, 0], ["Cd", "2c", 0, 0.5, 0.25], ["Ge", "2b", 0, 0, 0.5], ["Ge", "2d", 0, 0.5, 0.75], ["As", "8g", 0.2254, 0.2497, 0.8849]], "relaxed_in": "r²SCAN", "starting_structure": "a calculated one from the Open Quantum Materials Database", "slab": {"atoms": 32, "thickness_A": 20.2, "surface_cell": {"a": 5.66, "b": 6.88, "gamma": 114.3}}}, "values": {"mean_surface_energy_J_per_m2": null, "ionisation_energy_eV": null, "electron_affinity_eV": null}, "ground_state": {"method": "r²SCAN", "program": "dft", "energy_above_hull_meV_per_atom": 39, "magnetic_order": "none"}, "notes_on_the_results": {"notes": ["As cut, the slab has an electric field inside, from a polar cut or from charge that passes between its sides, and it wasn't relaxed. Another termination of this face needn't have one. Such a field tilts a slab's levels, and makes its energy depend on its thickness. So its figures are unreliable, and none is given as a value.", "The remaining notes are on the crystal's structure and ground state.", "At its size, the gap in r²SCAN is typically 20 to 40% too narrow, by our tests, and can be under half the real one."], "on_the_method": {"known_error": "None applies, since it gives no value."}}, "run_times": {"this_property": ["The learned potential PET-OMat, first guess at the structure, which DFT may not use (8 atoms): 9 s on 4 vCPUs (AMD EPYC).", "The learned potential PET-OMat, screening and relaxations of candidate slabs, 3 runs (at most 128 atoms): from 82 s (1 face) to 6.0 min (14 faces) on 16 vCPUs (AMD EPYC), summing to 8.8 min.", "r²SCAN relaxation in a fixed cell (32 atoms, 8 k-points, cell with vacuum, 5 steps): 93 s on 4 vCPUs (Intel Xeon 6975P-C).", "r²SCAN single point, 2 runs: 16 s (8 atoms, 180 k-points) and 2.0 min (32 atoms, 15 k-points, cell with vacuum) on 4 vCPUs (Intel Xeon).", "r²SCAN relaxation in a fixed cell, 8 runs (cell with vacuum): from 53 s (48 atoms, 8 k-points, 6 steps) to 6.3 min (64 atoms, 24 k-points, 7 steps) on 16 vCPUs (AMD EPYC), summing to 17 min.", "r²SCAN single point, 25 runs: from 14 s (48 atoms, 6 k-points, cell with vacuum) to 3.4 min (64 atoms, 48 k-points, cell with vacuum) on 16 vCPUs (AMD EPYC), summing to 31 min.", "r²SCAN single point, 3 runs: from 14 s (8 atoms, 150 k-points) to 40 s (32 atoms, 6 k-points, cell with vacuum) on 4 vCPUs (AMD EPYC), summing to 69 s.", "r²SCAN single point with band energies, 3 runs (15 k-points, cell with vacuum): from 92 s (48 atoms, bands at 18 k-points) to 3.1 min (64 atoms, bands at 22 k-points) on 16 vCPUs (AMD EPYC), summing to 7.8 min.", "r²SCAN single point with band energies, 2 runs (8 atoms, bands at 1 k-point): 5 s (75 k-points) and 6 s (5×5×5 k-mesh) on 4 vCPUs (AMD EPYC).", "HSE06 single point with band energies (8 atoms, 75 k-points, bands at 3 k-points): 26 s on 16 vCPUs (AMD EPYC).", "HSE06 single point, 4 runs (6 k-points, cell with vacuum): from 1.8 min (32 atoms) to 4.3 min (48 atoms) on 16 vCPUs (AMD EPYC), summing to 12 min.", "Together these used 21 vCPU-hours.", "These runs were for 6 cuts of its faces together."]}}